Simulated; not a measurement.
{"formula": "C15H12N2O", "space_group": "P-1", "property": "Bader charges", "method": {"name": "r²SCAN+rVV10, with Bader's analysis of the density", "program": "our DFT code", "known_error": "In our tests on over 100 crystals, our DFT code's and VASP's mean charges of an element differed by 0.01 e in the median, and by about 0.3 e at most, in perchlorates, where our DFT code's match a calculation with all the electrons."}, "notes": ["Sites are numbered by element in the order of the structure's list, and are given only where an element's atoms differ by 0.05 e or more.", "A Bader charge is not an oxidation state: in a salt it's usually smaller, and in an alloy it also counts how the atoms share the space.", "Our own script averages the atoms' charges, and gives any maximum of the density on a bond between two like atoms of a non-metal or metalloid to those atoms.", "The remaining notes are on the crystal's structure and ground state.", "In a crystal of molecules, the gap in r²SCAN+rVV10 was typically 35 to 45% narrower than by G₀W₀ in our tests."], "structure": {"cell": {"a": 5.172, "b": 9.121, "c": 12.584, "alpha": 74.31, "beta": 81.65, "gamma": 88.85}, "sites": [["C", "2i", 0.0171, 0.4958, 0.3274], ["C", "2i", 0.0389, 0.6884, 0.7749], ["C", "2i", 0.0999, 0.4304, 0.2391], ["C", "2i", 0.1457, 0.9342, 0.1806], ["C", "2i", 0.2041, 0.8673, 0.0933], ["C", "2i", 0.2035, 0.5596, 0.598], ["C", "2i", 0.2652, 0.7474, 0.6998], ["C", "2i", 0.3063, 0.9063, 0.2628], ["C", "2i", 0.3084, 0.1487, 0.4501], ["C", "2i", 0.3474, 0.6823, 0.6099], ["C", "2i", 0.3924, 0.0856, 0.3589], ["C", "2i", 0.4189, 0.7735, 0.0874], ["C", "2i", 0.4289, 0.2555, 0.8266], ["C", "2i", 0.4804, 0.7046, 0.9915], ["C", "2i", 0.4833, 0.1897, 0.7385], ["H", "2i", -0.0234, 0.7397, 0.8424], ["H", "2i", -0.0249, 1.004, 0.1871], ["H", "2i", 0.1289, 0.5902, 0.336], ["H", "2i", 0.0785, 0.8869, 0.029], ["H", "2i", 0.1345, 0.103, 0.5086], ["H", "2i", 0.2764, 0.474, 0.1822], ["H", "2i", 0.2708, 0.5096, 0.5302], ["H", "2i", 0.2644, 0.331, 0.8281], ["H", "2i", 0.316, 0.6354, 0.985], ["H", "2i", 0.3497, 0.3682, 0.9992], ["H", "2i", 0.3669, 0.2137, 0.671], ["H", "2i", 0.4814, 0.2072, 0.0877], ["O", "2i", 0.2395, 0.9711, 0.352], ["N", "2i", 0.4012, 0.8657, 0.7139], ["N", "2i", 0.4351, 0.262, 0.4648]], "relaxed_in": "r²SCAN+rVV10", "starting_structure": "a measured one from the Crystallography Open Database"}, "values": {"mean_charges_e": {"C": 0.2, "H": 0.06, "O": -1.19, "N": -1.28}, "charges_of_unlike_sites_e": {"C1": -0.03, "C2": -0.04, "C3": -0.04, "C4": -0.02, "C5": -0.03, "C6": -0.03, "C7": 0.49, "C8": 0.4, "C9": 0.66, "C10": 0.48, "C11": 1.24, "C12": -0.01, "C13": -0.04, "C14": -0.02, "C15": -0.01, "H1": 0.06, "H2": 0.09, "H3": 0.07, "H4": 0.04, "H5": 0.1, "H6": 0.06, "H7": 0.09, "H8": 0.05, "H9": 0.01, "H10": 0.0, "H11": 0.1, "H12": 0.06}, "mean_basin_volumes_Å3": {"C": 10.2, "H": 6.7, "O": 14.1, "N": 15.5}}, "ground_state": {"method": "r²SCAN+rVV10", "program": "our DFT code", "energy_above_hull_meV_per_atom": 209, "magnetic_order": "none"}, "run_times": {"this_property": ["Our DFT code, r²SCAN+rVV10 single point with Bader charges (60 atoms, 84 k-points): 36 s on 16 vCPUs (AMD EPYC)."]}}